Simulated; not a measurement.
{"formula": "HfP2", "space_group": "P4/nmm", "property": "optical response and colour of a metal", "method": {"name": "r²SCAN", "program": "dft", "known_error": "In our tests on 21 metals, its reflectance near 633 nm missed the measured one by 4 percentage points in the median, but by 19 to 28 in copper, TiN and AuAl₂, and in an earlier test by 38 in VN."}, "notes": ["The spectrum is that of independent particles, without local fields or spin–orbit coupling. The free electrons' damping isn't calculated, but taken as 0.1 eV. The transitions between bands are smeared by 0.1 eV, and their lifetimes, which would smooth peaks and dips, are left out.", "A reflectance is a flat surface's at normal incidence, and the colour is that of its mirror reflection in daylight. They and ε are means over polarisations. The film is free-standing and has that mean ε, and the sunlight is AM1.5G. The sphere is far smaller than the wavelength, and a value for a range is a mean over photon energy.", "The lowest plasmon is taken as the first energy at which ε₁ rises through zero with an ε₂ under 2, or under 5 if that zero is sharp. The strongest peak of energy loss can lie far higher. Over 8 eV ε₁ often grazes zero, so the plasmon can be many eV wide, and another zero could have counted. Its energy hasn't been tested against measurement."], "caution": "The crystal's structure or ground state is in some doubt; see the notes after the results.", "structure": {"origin_choice": 2, "cell": {"a": 3.541, "c": 7.87}, "sites": [["Hf", "2c", 0.25, 0.25, 0.2675], ["P", "2a", 0.75, 0.25, 0], ["P", "2c", 0.25, 0.25, 0.6154]], "relaxed_in": "r²SCAN", "starting_structure": "a calculated one from the Alexandria database"}, "values": {"unscreened_plasma_energy_of_free_electrons_eV": 5.19, "least_unscreened_plasma_energy_over_polarisations_eV": 2.39, "polarisation_of_plasmon_and_onset": "across c", "lowest_plasmon_eV": 20.33, "interband_onset_eV": null, "reflectance_percent": {"450 nm": 52, "550 nm": 57, "633 nm": 51, "650 nm": 50}, "permittivity_at_633_nm": {"ε1": 16, "ε2": 23}, "interband_ε2": {"0.5 eV": 32, "0.75 eV": 21, "1 eV": 14, "1.25 eV": 9.8, "1.5 eV": 10, "2 eV": 24, "3 eV": 15, "5 eV": 16}, "colour_CIELAB": {"L*": 80, "a*": -6, "b*": 3, "C*": 6}, "sunlight_absorbed_by_an_opaque_piece_percent": 46, "daylight_through_a_10_nm_film_percent": 17, "width_of_hyperbolic_range_eV": 0.26, "absorption_of_a_small_sphere_in_water_um2_per_um3": {"400 to 700 nm": 10, "700 to 1350 nm": 5.6}, "mean_interband_ε2_from_800_to_2500_nm": 16}, "ground_state": {"method": "r²SCAN", "program": "dft", "energy_above_hull_meV_per_atom": 39, "magnetic_order": "none"}, "notes_on_the_results": {"notes": ["The free electrons' plasma energy is 5.19 eV (6.1 across c and 2.4 along c). The plasmon is given for light polarised across c, where the crystal conducts best. That polarisation's ε₁ first rises through zero at 1.40 eV, but with an ε₂ of 11 that is too damped to count as a plasmon. The lowest zero that is sharp, or has little loss, is the plasmon at 20.33 eV.", "Up to 8 eV, the mean ε₂ of the transitions between bands has local peaks of 29 at 2.2 eV and 18 at 4.8 eV. For light polarised across c, the ε₂ of the transitions between bands is already over 1 at 0.3 eV, the lowest energy that is looked at, so no onset is given. A clear window, in which it stays under 1 just above the plasmon, is looked for only where the plasmon lies under 5 eV.", "At 633 nm, depending on the polarisation, it reflects 54% across c and 44% along c, a contrast of 10 points.", "Between 0.5 and 5 eV, a small sphere of it in water absorbs with its most prominent peak at 1.36 eV, where its cross-section for each volume is 9.3 μm² per μm³ and ε is −2.3 + 11i for the polarisation that absorbs most. By 5 eV that cross-section has risen further, to 33. The sphere's plasmon needs ε₁ near −3.5 and a small ε₂.", "From 0.88 eV to 1.14 eV the crystal is hyperbolic: ε₁ is negative for one polarisation and positive for another, and in both larger in size than ε₂. The loss matters least at 0.97 eV, where ε is −28 + 21i across c and 11 + 8.4i along c. Its lower end is set by the positive ε₁, and just beyond it ε is 8.8 + 9.1i along c. Its upper end is set by the negative ε₁, and just beyond it ε is −15 + 15i across c.", "The remaining notes are on the crystal's structure and ground state.", "The crystal lies 39 meV per atom above another structure of this formula, one from Alexandria in space group I4/mcm.", "Another structure of this formula, one from the Materials Project in space group Pnma, lies 33 meV per atom below the crystal."]}, "run_times": {"this_property": ["r²SCAN single point with independent-particle optics (6 atoms, 576 k-points, 78 bands, k·p interpolation between the k-points): 61 s on 4 vCPUs (Intel Xeon)."]}}